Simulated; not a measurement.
{"formula": "NbAs2", "space_group": "C2/m", "property": "optical response and colour of a metal", "method": {"name": "r²SCAN", "program": "dft", "known_error": "In our tests on 21 metals, its reflectance near 633 nm missed the measured one by 4 percentage points in the median, but by 19 to 28 in copper, TiN and AuAl₂, and in an earlier test by 38 in VN."}, "notes": ["The spectrum is that of independent particles, without local fields or spin–orbit coupling. The free electrons' damping isn't calculated, but taken as 0.1 eV. The transitions between bands are smeared by 0.1 eV, and their lifetimes, which would smooth peaks and dips, are left out.", "A reflectance is a flat surface's at normal incidence, and the colour is that of its mirror reflection in daylight. They and ε are means over polarisations. The film is free-standing and has that mean ε, and the sunlight is AM1.5G. The sphere is far smaller than the wavelength, and a value for a range is a mean over photon energy."], "structure": {"cell": {"a": 9.375, "b": 3.416, "c": 7.841, "beta": 119.47}, "sites": [["Nb", "4i", 0.1573, 0, 0.1966], ["As", "4i", 0.1407, 0, 0.5286], ["As", "4i", 0.4052, 0, 0.1051]], "relaxed_in": "r²SCAN", "starting_structure": "a measured one from the Crystallography Open Database"}, "values": {"unscreened_plasma_energy_of_free_electrons_eV": null, "polarisation_of_plasmon_and_onset": "none, as they are those of the mean ε", "lowest_plasmon_eV": null, "interband_onset_eV": null, "reflectance_percent": {"450 nm": 50, "550 nm": 49, "633 nm": 49, "650 nm": 48}, "permittivity_at_633_nm": {"ε1": 21, "ε2": 18}, "interband_ε2": {"0.5 eV": 17, "0.75 eV": 16, "1 eV": 16, "1.25 eV": 14, "1.5 eV": 15, "2 eV": 18, "3 eV": 24, "5 eV": 17}, "colour_CIELAB": {"L*": 75, "a*": 1, "b*": -1, "C*": 1}, "sunlight_absorbed_by_an_opaque_piece_percent": 52, "daylight_through_a_10_nm_film_percent": 20, "width_of_hyperbolic_range_eV": 0.0, "absorption_of_a_small_sphere_in_water_um2_per_um3": {"400 to 700 nm": 6.8, "700 to 1350 nm": 2.7}, "mean_interband_ε2_from_800_to_2500_nm": 15}, "ground_state": {"method": "r²SCAN", "program": "dft", "energy_above_hull_meV_per_atom": 0, "magnetic_order": "none"}, "notes_on_the_results": {"notes": ["In this method it is a semimetal, whose few free carriers depend on how the Fermi level is smeared. Their plasma energy comes out about 1.2 eV (1.4 nearly perpendicular to the ab plane, 1.1 along b and 0.9 at 3° from a), which is too rough to count as a value, and the plasmon gets none either.", "Up to 8 eV, the mean ε₂ of the transitions between bands has local peaks of 24 at 3.0 eV and 23 at 3.9 eV. It is already over 1 at 0.3 eV, the lowest energy that is looked at, so no onset is given.", "At 633 nm, depending on the polarisation, the reflectance runs from 47 to 50%, a contrast of 3 points.", "The absorption of a small sphere of it in water has no strong, clear peak between 0.5 and 5 eV, but rises to 31 μm² per μm³ by 5 eV. The sphere's plasmon needs ε₁ near −3.5 and a small ε₂.", "From 4.03 eV to 4.68 eV, ε₁ is negative for one polarisation and positive for another. But to count as hyperbolic it has to be larger in size than ε₂ in both, and no such range is 0.05 eV wide. Within that stretch it comes nearest at 4.46 eV, where ε is −2.2 + 21i nearly perpendicular to the bc plane and 2.0 + 19i along b."]}, "run_times": {"this_property": ["r²SCAN single point with independent-particle optics (6 atoms, 675 k-points, 43 empty bands): 18 min on 4 vCPUs (AMD EPYC)."]}}